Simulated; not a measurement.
{"formula": "Sr6ZrO8", "space_group": "Fm-3m", "property": "point defect", "of": {"defect": "Zr on Sr's site"}, "method": {"name": "HSE06 supercell at one k-point, with the atoms held where r²SCAN left them after a search in PBEsol, and corrected for its size", "program": "VASP 6.6.1, with our DFT code for the band gap and the permittivities, and pydefect 0.10.1 for the correction", "known_error": "This sort of defect wasn't checked systematically, but donors' levels deeper than 0.1 eV were 0.3 eV from measured ones on average, and anion vacancies' 0.5 eV."}, "notes": ["VASP then ran HSE06 on four of the defect's structures and on the perfect cell, with the atoms held. Those are the states that were stable in r²SCAN or might become so, with any other spin that lay lowest in PBEsol but that neither of the two could hold, and the hybrid hasn't tested any other charge. The valence-band top is the perfect cell's highest level, moved by r²SCAN's step from its k-point to the true top, and the gap of 5.3 eV is HSE06's by our DFT code.", "Where Zr has a partly filled d or f shell, its levels are less sure, since its structures and spins come from semilocal functionals, and a hybrid too can misplace such a shell.", "Each charge's spin was chosen at a k-point that splits degenerate levels, and in PBEsol unless another came close there, so a higher one may be the true one. Only the nearest neighbours are listed, so longer bonds may be left out.", "The remaining notes are on the crystal's structure and ground state.", "The gap in r²SCAN is typically 20 to 30% too narrow, by our tests."], "caution": "Some of these results are doubtful; see the notes after them.", "structure": {"cell": {"a": 10.145}, "sites": [["Sr", "24d", 0, 0.25, 0.25], ["Zr", "4a", 0, 0, 0], ["O", "8c", 0.25, 0.25, 0.25], ["O", "24e", 0.211, 0, 0]], "relaxed_in": "r²SCAN", "starting_structure": "a calculated one from the Alexandria database"}, "values": {"host_band_gap_eV": 5.3, "stable_charges": [2, 1, 0], "further_charges_may_be_stable": true, "transition_levels": [{"charges": "+2/+1", "above_valence_band_eV": 4.54, "below_conduction_band_eV": 0.76}, {"charges": "+1/0", "above_valence_band_eV": null, "below_conduction_band_eV": null}]}, "ground_state": {"method": "r²SCAN", "program": "our DFT code", "energy_above_hull_meV_per_atom": 19, "magnetic_order": "none"}, "notes_on_the_results": {"notes": ["Charges from +2 to −2 were calculated, in a supercell of 60 atoms whose images lie 10.1 Å apart. There, at one mean-value k-point, away from Γ, VASP relaxed 22 defect structures with PBEsol, and then, with r²SCAN, the best at each charge that the defect held. A relaxation stops, often at its first step in the second functional, once it is predicted to gain under 4 meV more in the first or 8 meV in the second, and that gain is counted. One that runs out of steps may have up to 50 meV left. The size correction (after Kumagai and Oba) uses a static permittivity of 13.7.", "A carrier that is widely spread in r²SCAN isn't shown to be localised in the hybrid. In so small a cell its exchange with itself and the size correction then make its level too deep, so that isn't settled.", "A charge of −1 isn't counted, since its last carriers may belong to the host, and stay near the defect only in so small a cell. But it may be a real state of the defect.", "As the Fermi level rises through the gap, the defect's charge seems to go from +2 to +1, then 0, then −1. (+2/+1) lies 4.54 eV above the valence-band top and 0.76 eV below the conduction-band bottom. (+1/0) isn't settled, and came out 4.91 eV above the valence-band top and 0.39 eV below the conduction-band bottom. (0/−1) isn't settled, and came out 5.06 eV above the valence-band top and 0.24 eV below the conduction-band bottom.", "Counting from the valence-band top, the study from r²SCAN's energies, in the same gap, has (+2/+1) at 3.94 eV; (+1/−1) unsettled at 5.19 eV. That study's energy at a charge of +1 isn't plain r²SCAN's, whose self-interaction tends to spread a carrier. The trapped electron's energy is taken from its orbital, as calculated in the same structure without that carrier. Not all of that study's levels are settled.", "At a charge of +2, it has 6 O at 2.17 to 2.21 Å, where Sr had 6 O at 2.54 to 2.57 Å. At a charge of +1, with one unpaired electron and 85% of the atoms' spin on one Zr, it has 6 O at 2.20 to 2.36 Å, where Sr had 6 O at 2.54 to 2.57 Å. At a charge of 0, with two unpaired electrons and 84% of the atoms' spin on one Zr, it has 6 O at 2.35 to 2.46 Å, where Sr had 6 O at 2.54 to 2.57 Å. At a charge of −1, with three unpaired electrons and 82% of the atoms' spin on one Zr, it has 6 O at 2.50 to 2.55 Å, where Sr had 6 O at 2.54 to 2.57 Å.", "With self-interaction taken out, the study in r²SCAN traps an electron 1.36 eV from the conduction-band bottom, at a charge of +1. Methods can differ by half an eV or more on such a carrier, even on one structure.", "HSE06 often makes so wide a gap too narrow, by a few tenths of an eV or, in the widest, by over 2 eV, so levels may lie further from one edge or both than is given, and one just inside the true gap may be missed."]}, "run_times": {"this_property": ["Our DFT code, r²SCAN single point (15 atoms, 4×4×4 k-mesh): 7 s on 4 vCPUs (Intel Xeon 6975P-C).", "Our DFT code, HSE06 single point with band energies (15 atoms, 3×3×3 k-mesh, bands at 1 k-point): 19 s on 16 vCPUs (AMD EPYC).", "Our DFT code, r²SCAN single point with band energies (15 atoms, 4×4×4 k-mesh, bands at 4 k-points): 6 s on 4 vCPUs (Intel Xeon).", "Our DFT code, r²SCAN DFPT Γ-point phonons, permittivity and Born charges with their ground state (15 atoms, 4×4×4 k-mesh, further k-points of its own for the field's response): 73 s on 4 vCPUs (AMD EPYC 9R45).", "pydefect, finite-size charge corrections, 29 runs: 2 to 4 s each on 4 vCPUs, summing to 63 s.", "Its runs, timed or not, include those on the perfect crystal, and the semilocal search for the defect's structures."]}}